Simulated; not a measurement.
{"formula": "Ta2C", "space_group": "Pnnm", "property": "electron–phonon coupling and superconductivity", "method": {"name": "Harmonic phonons and their coupling to the electrons by linear response in r²SCAN, without spin–orbit coupling, and then the isotropic Eliashberg equations, with an assumed μ* of 0.13, the conventional value (arXiv:cond-mat/9604124), which we take at the phonons' root mean square energy", "program": "dft", "known_error": "In our tests on 39 superconductors it gave 0.3 to 5.5 times the measured transition temperature, and typically 1.3 times, on 20 its λ was typically 1.5 times the value inferred from experiment, and a few metals that hardly superconduct, or don't, got transitions of up to 12 K."}, "notes": ["The mesh of phonons stands for a supercell 11 Å wide. The electrons' smearing of 0.4 eV, with which the phonons were calculated, can hide a weak charge-density wave. For the sums over the Fermi surface, the phonons and their coupling were interpolated onto a much denser mesh.", "Spin–orbit coupling is left out, which may matter with Ta.", "A transition temperature of zero means that none was found down to 0.1 K."], "caution": "Some of these results are doubtful; see the notes after them.", "structure": {"cell": {"a": 4.902, "b": 5.511, "c": 3.06}, "sites": [["Ta", "4g", 0.2419, 0.3449, 0], ["C", "2a", 0, 0, 0]], "relaxed_in": "r²SCAN", "starting_structure": "a calculated one from the Alexandria database"}, "values": {"electron_phonon_coupling_lambda": 0.22, "lambda_by_the_element_that_moves": {"Ta": 0.18, "C": 0.04}, "three_lowest_branches_share_of_lambda_percent": 27, "most_strongly_coupled_share_of_the_zone_that_gives_half_of_lambda_percent": 28, "superconducting_temperature_K": 0.0, "superconducting_temperature_at_other_mu_star_K": {"0.10": 0, "0.16": 0}, "superconducting_temperature_anisotropic_K": 0.0, "sommerfeld_coefficient_with_phonon_enhancement_mJ_per_K2_per_mol_of_formula_units": 1.9, "states_of_both_spins_at_fermi_level_per_eV_per_atom": 0.23, "plasma_energy_eV": 3.3, "root_mean_square_fermi_speed_1e6_m_per_s": 0.51, "coupling_weighted_logarithmic_mean_phonon_energy_meV": 22, "coupling_weighted_root_mean_square_phonon_energy_meV": 36, "lambda_times_mean_square_phonon_energy_meV2": 280, "phonon_energy_below_which_half_of_lambda_lies_meV": 19, "highest_phonon_energy_meV": 91}, "measured": ["Measured on Ta2C (P-3m1): superconducting temperature 3.26 K."], "ground_state": {"method": "r²SCAN", "program": "dft", "energy_above_hull_meV_per_atom": 44, "magnetic_order": "none"}, "notes_on_the_results": {"notes": ["With an eighth of the points on the mesh for the Fermi surface, λ comes out within 1%. The full mesh's density of states is within 3% of the converged one. The phonons' own mesh wasn't refined. At q = (0, 0.5, 0), q = (0, 0.5, 0.5), q = (0.5, 0.5, 0) and q = (0.5, 0.5, 0.5) in the reciprocal axes of the cell that is given, where a distortion would double the primitive cell, the phonons are merely interpolated, so an instability there could be missed.", "The remaining notes are on the crystal's structure and ground state.", "The crystal lies 44 meV per atom above another structure of this formula, a measured one (COD 8101059) in space group P-3m1."]}, "run_times": {"this_property": ["r²SCAN single point, 2 runs (6 atoms): 5 s (108 k-points) and 8 s (1,078 k-points) on 4 vCPUs (AMD EPYC).", "r²SCAN relaxation (6 atoms, 450 k-points, 5 steps): 10 s on 4 vCPUs (AMD EPYC).", "r²SCAN DFPT electron–phonon coupling with its ground state, Boltzmann resistivity and Eliashberg equations (6 atoms, 432 k-points, 16-point q-mesh, 8,192-point fine k- and q-mesh): 12 min on 60 vCPUs (Intel Xeon).", "Together these used 12 vCPU-hours."]}}